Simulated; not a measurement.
{"series": "Crystals of M(C7H7O)(C5H5) (C7H7O is CC([O-])=C1C=CC=C1; C5H5 is c1cc[cH-]c1)", "what_changes": "the metal M, or the crystal's form", "about": "These values are gathered from the members' own records, and the series may have further members that aren't given here. A pair of members is compared in the methods that have both. The methods disagree on it if two put it in opposite orders, each by more than any stated margin, and it's otherwise too close to tell if one is within that margin. Signs are counted likewise. A percentage is null where the mean size is within the margin. Agreement between methods doesn't show that they're right.", "quantities": [{"quantity": "the static energy of sublimation, in kJ/mol", "methods_and_checks": ["Plane-wave PAW DFT in VASP 6.6.1, at 520 eV, without spin–orbit coupling. rev-vdW-DF2 relaxed the crystal, with its cell and in its starting symmetry unless a mode at Γ proved clearly unstable, and the free molecule. r²SCAN-D4, r²SCAN+rVV10 and, in all but the dearest crystals, PBE0-D4 are single points on those structures. The compound is taken to stay this crystal and to evaporate whole: melting, other crystal forms, the loss of a ligand and decomposition weren't calculated, so a value doesn't show that it can be sublimed. In a check against measurements, rev-vdW-DF2 met our marks for enthalpies and temperatures, but missed our mark for changes between like compounds. They're mostly halides, carbonyls, cyclopentadienyls and β-diketonates, with no amide or alkoxide. Some vibrations, single points and gases' shapes were redone after its first scores. On 69 measured crystals the enthalpy's mean error was 13% in rev-vdW-DF2, 13% in r²SCAN-D4, 19% in r²SCAN+rVV10 and 11% in PBE0-D4, with biases of +8%, +3%, +17% and +3%. Part of that is the measurements', as two of one compound differ by 13% on average, in the 39 that have several. In rev-vdW-DF2 the change between 92 like pairs was off by 14 kJ/mol (81% of its mean size), with the right sign in 40 of the 53 changes of 10 kJ/mol or more. On 29, the kelvins at which a measured pressure is reached were off by 8%, 12%, 8% and 12%, in that order of methods, and the pressures by a mean 1.0, 1.6, 1.0 and 1.7 powers of ten. For the 16 metal-organics, hypothetical packings included, log10 of the calculated pressure over the measured one averaged +1.2, +1.9, +0.1 and +2.4, and 9 M(acac)3's entropies of sublimation were 12 to 20% too high, which r²SCAN+rVV10's high enthalpies offset. Hypothetical packings were off by 24% in 25 enthalpies and 15% in 6 temperatures, in rev-vdW-DF2. The worst temperature, ZrBr4's, was off by -44%."], "members": [{"member": "Ru(C7H7O)(C5H5) in P2_1/c, COD 4338088", "rev-vdW-DF2": 112.3, "r²SCAN-D4": 104.1, "r²SCAN+rVV10": 119.3, "PBE0-D4": 101.1}, {"member": "Os(C7H7O)(C5H5) in P2_1/c, hypothetical, packed as its analogue in COD 4338088", "rev-vdW-DF2": 115.8, "r²SCAN-D4": 107.4, "r²SCAN+rVV10": 122.2, "PBE0-D4": 106.5}], "agreement": {"margin": 2.0, "all methods": {"on_each_member's_sign": {"agree": 2, "disagree": 0}, "on_each_pair's_order": {"agree": 1, "disagree": 0}}, "r²SCAN-D4 against rev-vdW-DF2": {"on_each_member's_sign": {"agree": 2, "disagree": 0}, "on_each_pair's_order": {"agree": 1, "disagree": 0}, "mean_difference": -8.3, "mean_absolute_difference_as_percent_of_the_mean_size": 7.3, "mean_absolute_difference_in_changes_between_members_as_percent_of_their_mean_size": 5.7}, "r²SCAN+rVV10 against rev-vdW-DF2": {"on_each_member's_sign": {"agree": 2, "disagree": 0}, "on_each_pair's_order": {"agree": 1, "disagree": 0}, "mean_difference": 6.7, "mean_absolute_difference_as_percent_of_the_mean_size": 5.9, "mean_absolute_difference_in_changes_between_members_as_percent_of_their_mean_size": 17.1}, "PBE0-D4 against rev-vdW-DF2": {"on_each_member's_sign": {"agree": 2, "disagree": 0}, "on_each_pair's_order": {"agree": 1, "disagree": 0}, "mean_difference": -10.2, "mean_absolute_difference_as_percent_of_the_mean_size": 9.0, "mean_absolute_difference_in_changes_between_members_as_percent_of_their_mean_size": 54.3}}}]}